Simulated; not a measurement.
{"formula": "LaMgAgSn2", "space_group": "I-4m2", "property": "plasma frequency and Fermi velocity", "method": {"name": "r²SCAN", "program": "The DFT code and BoltzTraP2 26.3.1", "known_error": "In our tests on 28 metals, its plasma frequencies missed the measured ones by 13% in the median and were mostly too high, most of all in the magnets Fe and FeSn, at 1.7 and 2.6 times the measured."}, "notes": ["BoltzTraP2 interpolated the bands from 957 irreducible k-points. The sums over the Fermi surface are at 300 K, without spin–orbit coupling. The plasma frequency is Drude's, unscreened. All electrons are taken to have one mean free path λ, which isn't calculated. Correlations that make electrons heavier are left out."], "structure": {"cell": {"a": 4.544, "c": 12.374}, "sites": [["La", "2a", 0, 0, 0], ["Mg", "2c", 0, 0.5, 0.25], ["Ag", "2d", 0, 0.5, 0.75], ["Sn", "4e", 0, 0, 0.3863]], "relaxed_in": "r²SCAN", "starting_structure": "a calculated one from the Alexandria database"}, "values": {"plasma_frequency_eV": 3.55, "rms_fermi_velocity_1e5_m_per_s": 4.18, "resistivity_times_mean_free_path_1e-16_ohm_m2": 18.5, "lowest_plasma_frequency_eV": 3.04, "highest_plasma_frequency_eV": 4.4, "resistivity_times_mean_free_path_along_best_axis_1e-16_ohm_m2": 11.4, "resistivity_times_mean_free_path_along_worst_axis_1e-16_ohm_m2": 26.9}, "ground_state": {"method": "r²SCAN", "program": "dft", "energy_above_hull_meV_per_atom": 41, "magnetic_order": "none"}, "notes_on_the_results": {"notes": ["The plasma frequency is 3.04 eV in the ab plane and 4.40 along c, with a root mean square of 3.55. On their own k-mesh, these sums have 0.71 states per eV and atom at the Fermi level.", "The resistivity times λ is 26.9 × 10⁻¹⁶ Ω m² in the ab plane and 11.4 along c, with a harmonic mean of 18.5."]}, "run_times": {"this_property": ["r²SCAN single point with band energies, 5 runs (5 atoms, 400 k-points): from 14 s (bands at 65 k-points) to 30 s (bands at 320 k-points) on 4 vCPUs (AMD EPYC), summing to 2.0 min.", "r²SCAN single point with band energies, 2 runs (5 atoms, 400 k-points): 11 s (bands at 387 k-points) and 16 s (bands at 957 k-points) on 16 vCPUs (AMD EPYC).", "BoltzTraP2, band interpolation and Boltzmann transport, 4 runs (5 atoms, 4 bands): from 7 s (153 irreducible k-points) to 14 s (957 irreducible k-points) on 4 vCPUs (AMD EPYC), summing to 37 s.", "Together these used 18 vCPU-minutes."]}}